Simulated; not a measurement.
{"formula": "Na2MnS3", "space_group": "C2/m", "property": "altermagnetism and spin splitting", "method": {"name": "r²SCAN", "program": "dft", "known_error": "Its classing of a given order agreed with a second analysis for all 137 antiferromagnets in our tests, so it is as sure as the calculated order and structure."}, "notes": ["These values belong to the calculated collinear order, which may well not be the real one, and another order would have others.", "The remaining notes are on the crystal's structure and ground state.", "r²SCAN can choose the wrong magnetic order, or give one to a crystal that really has none."], "caution": "The crystal's structure or ground state is in some doubt; see the notes after the results.", "values": {"is_altermagnet": false, "largest_spin_moment_within_a_sphere_μB": 3.05}, "structure": {"cell": {"a": 6.344, "b": 11.012, "c": 6.825, "beta": 108.73}, "sites": [["Na", "2a", 0, 0, 0], ["Na", "2d", 0, 0.5, 0.5], ["Na", "4g", 0, 0.3462, 0], ["Mn", "4h", 0, 0.1678, 0.5], ["S", "4i", 0.1923, 0, 0.7037], ["S", "8j", 0.2406, 0.1899, 0.2967]], "relaxed_in": "r²SCAN", "starting_structure": "a calculated one from the Alexandria database"}, "ground_state": {"method": "r²SCAN", "program": "dft", "energy_above_hull_meV_per_atom": 12, "magnetic_order": "antiferromagnetic"}, "notes_on_the_results": {"notes": ["In the calculated order, spins are opposed in all of the Mn–Mn pairs at 3.65 Å and in all at 3.70 Å. The real crystal's pattern can be another.", "It isn't an altermagnet, since an inversion takes one spin's atoms to the other's, which makes the two spins' bands the same at every k-point. None of the orders that were searched is one.", "The remaining notes are on the crystal's structure and ground state.", "Without a U, the gap in r²SCAN of a compound with moments on an open d shell can be several times too narrow."]}}